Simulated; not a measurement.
{"formula": "SrO2", "space_group": "Pnma", "property": "spin–orbit splittings at the band edges", "method": {"name": "r²SCAN with spin–orbit coupling", "program": "dft", "known_error": "In our tests on 11 semiconductors with no atom heavier than tellurium, r²SCAN's split-off energies were typically 5% under the measured ones (in Carrier and Wei, arXiv:cond-mat/0403409), while its gaps are usually too narrow, and its spin splittings have had only one test against measurement (Sakano et al., arXiv:1205.3005)."}, "notes": ["The bands, and so the gap, were made self-consistent with spin–orbit coupling, with no atom moved.", "The crystal has an inversion, which with time reversal keeps every level twofold, so no band's spins are split.", "Coordinates of k are in the reciprocal axes of the conventional cell.", "The remaining notes are on the crystal's structure and ground state.", "The crystal's structure is within 0.1 Å of space group Immm.", "The gap in r²SCAN is typically 20 to 30% too narrow, by our tests."], "caution": "The crystal's structure or ground state is in some doubt; see the notes after the results.", "structure": {"cell": {"a": 8.462, "b": 4.895, "c": 4.402}, "sites": [["Sr", "4c", 0.125, 0.25, 0.2428], ["O", "4c", 0.3706, 0.25, 0.5742], ["O", "4c", 0.3797, 0.25, 0.9137]], "relaxed_in": "r²SCAN", "starting_structure": "a calculated one from the Alexandria database"}, "values": {"r²SCAN_gap_without_the_coupling_eV": 2.74, "r²SCAN_gap_with_the_coupling_eV": 2.74, "valence_top_at": "zone-boundary point k = (0, 0.5, 0)", "conduction_bottom_at": "near k = (0, 0, 0.49)", "valence_spin_splitting_meV": 0, "valence_spin_splitting_coefficient_α_eV_Å": 0, "conduction_spin_splitting_meV": 0, "conduction_spin_splitting_coefficient_α_eV_Å": 0}, "ground_state": {"method": "r²SCAN", "program": "dft", "energy_above_hull_meV_per_atom": 23, "magnetic_order": "none"}, "notes_on_the_results": {"notes": ["Without the coupling, neither edge is a threefold level that lies clear of the other bands, so no split-off energy is given.", "The remaining notes are on the crystal's structure and ground state.", "The crystal's relaxation moved far from the starting structure.", "The crystal lies 23 meV per atom above another structure of this formula, one from OQMD in space group C2/c.", "Another structure of this formula, a measured one (COD 1010114) in space group I4/mmm, lies 13 meV per atom below the crystal."]}, "run_times": {"this_property": ["r²SCAN+SOC single point with band energies (12 atoms, 48 k-points, with a search for the band edges over many further k-points): 7 s on 16 vCPUs (AMD EPYC)."]}}